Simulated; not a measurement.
{"material": "amorphous SiO₂/largely crystalline HfO₂ with an oxide layer of 75% Pr and 25% Sr", "family": "dipole layers between amorphous silica and largely crystalline hafnia", "design": {"dopant": "Sr", "codopant": "Pr", "share": 75}, "added_cations_1e14_per_cm2": {"Pr": 5.44, "Sr": 1.81}, "method": "Learned potentials made this structure. NEP89 quenched the two films, and PET-MAD relaxed them, and then, with every mass set to 25 u, melted the middle of the stack at 5000 K, held it at 3200 K for 4.5 ps, cooled it to 1400 K in 9 ps and then to 100 K, and relaxed it. r²SCAN in our DFT code at 500 eV (PAW, Γ point, dipole correction) then relaxed it for up to 12 steps, towards 0.12 eV/Å. Atoms tagged 0 stayed where the potentials put them, and those tagged 2 moved as one body. The undoped stacks' and crystalline oxides' values were calculated beforehand in our DFT code, with the same PAW files. A threshold shift is the vacuum step of a blank, which is the same stack with a layer of HfO₂, less this stack's. The learned potential is poor for open 4f shells, so it melted La in place of Pr, and only the DFT relaxation tells the two apart. There Pr is trivalent, with its 4f electrons held in the core, so their levels are left out of the gap.", "check_against_measurements": "This method missed its check: for six elements, differences between mean shifts were 0.32 V off, where 0.25 was allowed and predicting no change gives 0.44. That supports a large change's direction, and not its size. The other quantities are unchecked. No measured shift was compared for Pr. Measured with Sr alone, in other stacks: the most negative of five caps of unknown dose (Kirsch et al., Applied Physics Letters, 2008), whose shifts were 0.25 to 0.6 V in size (Sivasubramani et al., VLSI Symposium 2007).", "limits": "There is no silicon channel, gate metal or fixed charge, and the layer was put at the interface by hand. The potentials have no explicit long-range electrostatics. PET-MAD's energies favour large dipoles more than r²SCAN's do, so it probably exaggerates differences between layers. The slab's free faces can set its gap. The melt's height is fixed by an assumed volume for each oxide, which the added thickness mostly repeats.", "note": "This is one small glass. Its step scatters from glass to glass by 0.6 to 1.2 V, depending on the layer, so only the mean of many is a prediction. A state's shares are as our DFT code divides it among the atoms, and another division would give other shares.", "caution": "Some of these results are doubtful; see the notes after them.", "zero_of_the_shifts": "The blank only adds HfO₂ to HfO₂, which should shift nothing, yet its vacuum step lies 0.26 ± 0.05 V from that of the stack with no layer, for an unknown cause. So the zero of these shifts is unsure by about that much, and those from the blank were mostly more negative than the measured ones.", "threshold_shift_of_all_cells_V": {"mean": -0.801, "standard_error": 0.067, "cells": 128, "mean_from_the_stack_with_no_layer": -0.536}, "r2SCAN": {"vacuum_step_hafnia_less_silica_eV": -1.052, "slab_gap_eV": 3.972, "highest_filled_state_shares": {"O": 0.96, "Si": 0.0, "Hf": 0.03, "Sr": 0.0, "Pr": 0.01}, "lowest_empty_state_shares": {"O": 0.4, "Si": 0.0, "Hf": 0.59, "Sr": 0.0, "Pr": 0.01}, "threshold_shift_V": -0.609, "largest_force_left_eV_per_angstrom": 0.098, "dopants": {"Pr": {"effective_coordination_number": 5.87, "oxygen_bond_angstrom": 2.437, "share_of_its_oxygens_on_Si": 0.47, "share_of_its_oxygens_on_Hf": 0.57}, "Sr": {"effective_coordination_number": 5.2, "oxygen_bond_angstrom": 2.502, "share_of_its_oxygens_on_Si": 0.6, "share_of_its_oxygens_on_Hf": 0.4}}, "Si_O_Si_bridges": 41, "oxygens_on_one_Si": 14, "O_O_bonds": 0}, "structure_from_the_learned_potentials": {"cell_angstrom": [10.5, 10.5, 29.0], "elements": "O O O O O O Si O O O O Si O Si O O O O O O Si Si O O O Si O O Si Si O O Si O O O Si Si O O O Si O Si O Si O O O O O Si Si Si O O Si Si O Si O Si O Si O O O Si O O O Si O Hf Hf O O Hf O Hf Hf O O Hf O O Hf O O O O O Hf Hf Hf O O O O O O Hf O Hf O O O Hf O Hf O Hf Hf Hf O O Hf O O O O O O Hf O O O O O O O O Hf O O O Hf Hf O O Hf Hf O O O O Sr Pr O O O O Pr Pr Pr O Pr Sr O Pr O O O", "tags": "0111001010010010101010111001010000101100101101000110011100100100110111011222112211222222211111112221222212221112211111212111122211211221212221111111111111111111111", "positions_angstrom": [[5.513, 0.102, 5.331], [9.469, 0.847, 9.65], [2.899, 4.359, 12.939], [5.884, 7.097, 10.353], [1.048, 9.253, 6.095], [4.401, 6.578, 8.219], [4.399, 3.476, 9.497], [0.268, 1.223, 5.29], [8.887, 4.688, 13.889], [9.171, 1.807, 7.276], [7.974, 6.078, 5.162], [8.51, 5.823, 12.796], [6.774, 4.021, 6.14], [9.333, 6.546, 7.904], [7.488, 1.307, 11.589], [2.059, 8.61, 8.408], [1.143, 7.62, 10.68], [5.366, 3.629, 8.222], [9.468, 6.616, 9.5], [2.837, 3.448, 8.782], [4.957, 7.755, 9.187], [8.251, 4.642, 5.94], [4.977, 2.191, 10.441], [8.48, 7.346, 13.284], [9.997, 5.826, 11.902], [6.03, 10.327, 8.345], [4.247, 4.987, 6.177], [6.345, 10.488, 9.868], [10.263, 1.562, 8.428], [2.12, 8.742, 10.013], [8.074, 7.434, 7.349], [4.642, 2.486, 5.923], [9.298, 1.867, 5.656], [9.106, 3.44, 5.218], [9.815, 0.085, 12.054], [2.879, 0.58, 5.83], [5.974, 1.004, 11.054], [3.528, 5.644, 13.612], [4.71, 0.629, 7.804], [7.489, 8.835, 5.235], [5.191, 0.265, 12.227], [4.408, 0.924, 6.214], [1.179, 5.133, 10.021], [0.943, 0.018, 12.342], [7.22, 0.104, 7.292], [5.702, 5.8, 11.349], [5.75, 8.758, 8.108], [9.016, 5.047, 7.33], [2.831, 7.26, 6.274], [1.907, 2.807, 11.091], [1.802, 10.103, 10.883], [1.318, 0.357, 6.21], [1.547, 7.996, 7.001], [1.526, 3.549, 9.759], [4.802, 6.256, 12.654], [3.96, 5.275, 15.124], [7.268, 7.373, 5.915], [4.265, 6.544, 6.597], [8.23, 5.767, 17.888], [5.257, 3.793, 6.609], [1.049, 0.831, 7.747], [9.042, 7.107, 17.382], [5.643, 7.14, 5.955], [7.098, 10.354, 5.68], [9.602, 2.745, 11.576], [3.759, 8.438, 10.181], [0.276, 7.023, 7.283], [9.096, 1.318, 11.181], [4.808, 4.688, 10.542], [0.278, 3.002, 8.912], [8.124, 0.929, 5.018], [0.198, 6.298, 10.51], [7.39, 3.406, 18.958], [0.481, 1.828, 23.551], [0.482, 7.083, 23.55], [5.734, 2.981, 23.973], [2.839, 9.493, 16.395], [4.773, 10.337, 16.036], [9.236, 8.232, 23.974], [9.233, 9.668, 22.446], [2.014, 8.325, 17.839], [9.288, 9.62, 20.376], [2.227, 8.23, 23.976], [7.481, 7.084, 23.555], [7.481, 0.579, 21.965], [3.981, 0.578, 21.963], [2.232, 4.417, 22.453], [5.732, 8.232, 23.982], [9.232, 5.79, 23.923], [6.236, 7.062, 19.493], [5.542, 4.762, 20.34], [10.455, 7.448, 18.167], [7.456, 5.363, 19.744], [2.555, 5.003, 16.496], [7.605, 8.683, 19.607], [5.18, 8.955, 14.613], [7.485, 3.305, 22.158], [3.982, 5.83, 21.968], [0.485, 5.821, 21.97], [9.396, 4.576, 20.393], [0.483, 3.296, 22.161], [3.981, 7.081, 23.554], [5.729, 0.541, 23.92], [2.231, 9.666, 22.444], [5.457, 1.59, 20.042], [0.482, 8.545, 22.151], [2.235, 5.788, 23.924], [5.733, 4.421, 22.449], [3.813, 5.47, 18.223], [4.201, 10.352, 19.696], [6.85, 0.286, 15.86], [5.731, 9.669, 22.45], [9.236, 4.419, 22.452], [7.451, 1.704, 19.912], [9.68, 1.744, 16.598], [8.813, 7.056, 20.075], [0.49, 3.298, 19.738], [5.878, 9.508, 20.385], [2.23, 2.978, 23.981], [1.378, 1.332, 13.162], [3.982, 3.304, 22.164], [2.252, 9.909, 20.309], [2.124, 4.272, 20.39], [4.203, 6.607, 19.745], [1.618, 1.789, 19.098], [9.231, 0.538, 23.918], [3.983, 8.552, 22.165], [0.481, 0.572, 21.966], [9.601, 1.808, 19.962], [0.652, 9.954, 17.941], [7.481, 5.831, 21.97], [0.425, 4.709, 18.322], [8.602, 0.049, 16.726], [9.232, 2.98, 23.978], [5.73, 5.79, 23.922], [7.652, 0.199, 18.643], [7.482, 1.835, 23.547], [0.218, 6.271, 19.803], [7.481, 8.552, 22.163], [2.23, 0.536, 23.917], [3.981, 1.831, 23.549], [0.427, 0.204, 19.782], [3.956, 8.464, 18.763], [2.062, 7.064, 19.679], [7.191, 5.404, 11.867], [9.417, 6.588, 15.927], [3.65, 2.142, 12.801], [3.775, 8.767, 12.983], [0.981, 4.188, 15.431], [8.141, 8.454, 17.602], [4.179, 0.681, 17.919], [2.928, 3.14, 17.118], [4.05, 3.191, 19.114], [9.337, 4.143, 16.305], [0.282, 7.689, 14.486], [3.825, 1.116, 15.01], [1.786, 1.231, 16.485], [7.483, 9.524, 13.704], [1.847, 6.92, 16.473], [0.588, 3.661, 12.975], [1.425, 9.294, 13.259], [2.503, 6.896, 13.596], [9.437, 9.523, 15.258]]}, "structure_after_r2SCAN": {"cell_angstrom": [10.5, 10.5, 29.0], "elements": "O O O O O O Si O O O O Si O Si O O O O O O Si Si O O O Si O O Si Si O O Si O O O Si Si O O O Si O Si O Si O O O O O Si Si Si O O Si Si O Si O Si O Si O O O Si O O O Si O Hf Hf O O Hf O Hf Hf O O Hf O O Hf O O O O O Hf Hf Hf O O O O O O Hf O Hf O O O Hf O Hf O Hf Hf Hf O O Hf O O O O O O Hf O O O O O O O O Hf O O O Hf Hf O O Hf Hf O O O O Sr Pr O O O O Pr Pr Pr O Pr Sr O Pr O O O", "tags": "0111001010010010101010111001010000101100101101000110011100100100110111011222112211222222211111112221222212221112211111212111122211211221212221111111111111111111111", "positions_angstrom": [[5.513, 0.102, 5.331], [9.458, 0.852, 9.643], [2.842, 4.422, 12.781], [5.908, 7.108, 10.319], [1.048, 9.253, 6.095], [4.401, 6.578, 8.219], [4.396, 3.486, 9.493], [0.268, 1.223, 5.29], [8.843, 4.656, 13.824], [9.171, 1.807, 7.276], [7.974, 6.078, 5.162], [8.481, 5.816, 12.759], [6.774, 4.021, 6.14], [9.333, 6.546, 7.904], [7.477, 1.277, 11.6], [2.059, 8.61, 8.408], [1.14, 7.627, 10.666], [5.366, 3.629, 8.222], [9.474, 6.6, 9.499], [2.837, 3.448, 8.782], [4.954, 7.761, 9.181], [8.251, 4.642, 5.94], [4.986, 2.208, 10.434], [8.45, 7.342, 13.227], [10.005, 5.848, 11.91], [6.03, 10.327, 8.345], [4.247, 4.987, 6.177], [6.351, 10.5, 9.86], [10.263, 1.562, 8.428], [2.118, 8.76, 10.017], [8.074, 7.434, 7.349], [4.642, 2.486, 5.923], [9.298, 1.867, 5.656], [9.106, 3.44, 5.218], [9.831, 0.141, 12.052], [2.879, 0.58, 5.83], [5.963, 1.004, 11.048], [3.453, 5.696, 13.495], [4.71, 0.629, 7.804], [7.489, 8.835, 5.235], [5.146, 0.259, 12.191], [4.408, 0.924, 6.214], [1.178, 5.108, 10.055], [0.948, 0.098, 12.371], [7.22, 0.104, 7.292], [5.682, 5.827, 11.322], [5.75, 8.758, 8.108], [9.016, 5.047, 7.33], [2.831, 7.26, 6.274], [1.87, 2.724, 11.051], [1.816, 10.112, 10.911], [1.318, 0.357, 6.21], [1.547, 7.996, 7.001], [1.519, 3.526, 9.746], [4.758, 6.327, 12.592], [3.872, 5.294, 15.001], [7.268, 7.373, 5.915], [4.265, 6.544, 6.597], [8.199, 5.739, 17.747], [5.257, 3.793, 6.609], [1.049, 0.831, 7.747], [8.992, 7.093, 17.247], [5.643, 7.14, 5.955], [7.098, 10.354, 5.68], [9.541, 2.797, 11.508], [3.759, 8.441, 10.181], [0.276, 7.023, 7.283], [9.081, 1.346, 11.17], [4.799, 4.708, 10.525], [0.276, 3.016, 8.87], [8.124, 0.929, 5.018], [0.208, 6.297, 10.508], [7.371, 3.374, 18.794], [0.44, 1.761, 23.39], [0.441, 7.016, 23.388], [5.694, 2.914, 23.812], [2.795, 9.542, 16.332], [4.76, 10.362, 15.966], [9.195, 8.165, 23.813], [9.192, 9.601, 22.284], [1.946, 8.347, 17.715], [9.264, 9.564, 20.222], [2.186, 8.163, 23.814], [7.44, 7.017, 23.393], [7.44, 0.511, 21.804], [3.94, 0.511, 21.801], [2.191, 4.35, 22.291], [5.691, 8.165, 23.821], [9.191, 5.723, 23.762], [6.191, 7.026, 19.339], [5.486, 4.704, 20.173], [10.401, 7.432, 18.041], [7.4, 5.326, 19.589], [2.472, 5.013, 16.384], [7.557, 8.652, 19.465], [5.15, 8.949, 14.591], [7.444, 3.238, 21.997], [3.941, 5.763, 21.806], [0.444, 5.754, 21.809], [9.36, 4.544, 20.228], [0.442, 3.228, 21.999], [3.94, 7.014, 23.393], [5.688, 0.474, 23.758], [2.19, 9.598, 22.283], [5.415, 1.577, 19.928], [0.441, 8.478, 21.99], [2.194, 5.721, 23.763], [5.692, 4.354, 22.287], [3.751, 5.449, 18.08], [4.156, 10.328, 19.566], [6.848, 0.29, 15.786], [5.69, 9.602, 22.289], [9.195, 4.352, 22.29], [7.397, 1.69, 19.785], [9.676, 1.762, 16.465], [8.755, 7.02, 19.932], [0.449, 3.272, 19.559], [5.83, 9.472, 20.23], [2.189, 2.91, 23.819], [1.343, 1.421, 13.214], [3.941, 3.236, 22.002], [2.184, 9.873, 20.134], [2.097, 4.208, 20.224], [4.155, 6.576, 19.594], [1.572, 1.766, 18.914], [9.19, 0.471, 23.757], [3.942, 8.485, 22.004], [0.44, 0.504, 21.805], [9.561, 1.79, 19.847], [0.522, 9.954, 17.771], [7.44, 5.764, 21.809], [0.402, 4.692, 18.141], [8.622, 0.051, 16.625], [9.191, 2.913, 23.816], [5.689, 5.723, 23.761], [7.636, 0.182, 18.528], [7.441, 1.768, 23.386], [0.165, 6.246, 19.655], [7.44, 8.485, 22.002], [2.19, 0.469, 23.755], [3.94, 1.764, 23.387], [0.364, 0.192, 19.626], [3.907, 8.447, 18.633], [2.012, 7.033, 19.544], [7.158, 5.397, 11.843], [9.38, 6.579, 15.801], [3.653, 2.208, 12.777], [3.723, 8.822, 12.945], [0.914, 4.25, 15.262], [8.085, 8.428, 17.468], [4.161, 0.728, 17.822], [2.868, 3.145, 16.927], [3.968, 3.153, 18.952], [9.267, 4.157, 16.179], [0.246, 7.674, 14.362], [3.814, 1.102, 14.902], [1.726, 1.214, 16.33], [7.425, 9.5, 13.668], [1.788, 6.968, 16.327], [0.567, 3.704, 12.913], [1.435, 9.394, 13.303], [2.422, 6.935, 13.468], [9.419, 9.518, 15.15]]}, "notes_on_the_results": {"known_limit": "Where our DFT code holds a lanthanide's 4f shell in the core, it uses pslibrary's PAW files with an added f projector. That projector was set by agreement with VASP, so a repeat in VASP isn't wholly independent. "}, "run_times": ["melt and quench of 2 cells with the learned potential PET-MAD, 64 runs (163 atoms): 2,326 to 5,967 s each on 4 vCPUs (AMD EPYC, Intel Xeon).", "r²SCAN relaxation in our DFT code, 128 runs (163 atoms): 181 to 1,067 s each on 16 vCPUs (AMD EPYC, Intel Xeon).", "HSE06 single point in our DFT code, 4 runs (163 atoms): 485 to 1,467 s each on 16 vCPUs (AMD EPYC, Intel Xeon)."]}